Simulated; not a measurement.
{"formula": "UZrS3", "space_group": "Pnma", "property": "Bader charges", "method": {"name": "r²SCAN, with Bader's analysis of the density", "program": "our DFT code", "known_error": "In our tests on over 100 crystals, our DFT code's and VASP's mean charges of an element differed by 0.01 e in the median, and by about 0.3 e at most, in perchlorates, where our DFT code's match a calculation with all the electrons."}, "notes": ["Sites are numbered by element in the order of the structure's list, and are given only where an element's atoms differ by 0.05 e or more.", "A Bader charge is not an oxidation state: in a salt it's usually smaller, and in an alloy it also counts how the atoms share the space.", "Our own script averages the atoms' charges, and gives any maximum of the density on a bond between two like atoms of a non-metal or metalloid to those atoms.", "Electrons between the atoms, as in an electride, count as an atom's unless the density has a maximum there.", "The values leave out spin–orbit coupling.", "The remaining notes are on the crystal's structure and ground state.", "A partly filled 5f shell has several states in r²SCAN, and a calculation can end in one that is up to 0.1 eV per atom above the lowest, with another gap and another ranking of the magnetic orders. In our tests, r²SCAN's volumes for metals with moments on uranium ran from 4% too small to 7% too large.", "DFT can miss strong correlation in the 5f bands of uranium, so the real states at the Fermi level may be quite different.", "r²SCAN can give a metal moments that are too large, or that the real one lacks, and can choose the wrong order."], "caution": "The crystal's structure or ground state is in some doubt; see the notes after the results.", "values": {"mean_charges_e": {"U": 1.86, "Zr": 1.95, "S": -1.27}, "charges_of_unlike_sites_e": {"S1": -1.23, "S2": -1.28, "S3": -1.3}, "mean_basin_volumes_Å3": {"U": 19.6, "Zr": 13.8, "S": 22.8}}, "structure": {"cell": {"a": 7.146, "b": 3.831, "c": 14.87}, "sites": [["U", "4c", 0.1236, 0.25, 0.1971], ["Zr", "4c", 0.2547, 0.25, 0.9544], ["S", "4c", 0.0092, 0.25, 0.4007], ["S", "4c", 0.1639, 0.25, 0.784], ["S", "4c", 0.3752, 0.25, 0.5596]], "relaxed_in": "r²SCAN", "starting_structure": "a calculated one from the Alexandria database"}, "ground_state": {"method": "r²SCAN", "program": "our DFT code", "energy_above_hull_meV_per_atom": 59, "magnetic_order": "antiferromagnetic"}, "notes_on_the_results": {"notes": ["The remaining notes are on the crystal's structure and ground state.", "The ground state's moments on uranium are the spins alone, without the orbital moments that spin–orbit coupling brings. The real moments on uranium, and their order, may be quite different, and in many such metals they vanish.", "In its magnetic order, a distortion shifts atoms by up to 0.03 Å, which is averaged out in the structure that is given.", "Spin–orbit coupling takes the ground state's density of states at the Fermi level from 0.38 to 0.46 per eV per atom."]}, "run_times": {"this_property": ["Our DFT code, r²SCAN single point with Bader charges (40 atoms, 126 k-points, spin-polarised): 33 min on 16 vCPUs (Intel Xeon)."]}}